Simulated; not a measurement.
{"material": "amorphous Al₀.₈Ca₀.₂O₁.₄ on GaP", "family": "amorphous insulators on silicon, germanium and other cubic channels", "design": {"channel": "GaP", "host": "Al", "guest": "Ca", "share": 0.2, "nitrogen": 0}, "what": "one periodic stack of amorphous Al₀.₈Ca₀.₂O₁.₄ and GaP(001), with two interfaces", "formula": "Al48Ca12Ga48O96P40", "method": "A stack is periodic, with two abrupt interfaces on GaP(001), and has no native oxide, interlayer, hydrogen or fixed charge. Both of the channel's faces end in Ga. The insulator has just enough extra anions to take the electrons of the faces' cut bonds. The insulator was melted and quenched between the faces by the learned potential PET-MAD, with every mass set to 25 u, under restraints that keep the channel whole, its back bonds free of anions, the anions apart and the film unpolarised. Then r²SCAN relaxed it for up to about eight steps at one k-point, with the channel's inner planes held, and lined up the two sides by the potentials at their atoms. The insulator's edges are medians over 6 cells of the glass alone, which PET-MAD quenched and r²SCAN relaxed. They are from PBE0 with 1/ε∞ of exact exchange, in one snapshot of PET-MAD's zero-point and 300 K vibrations. The channel's edges are HSE06's at r²SCAN's lattice, with the valence edge raised as spin–orbit coupling raises r²SCAN's. The code is our DFT code, but for the channel's lattice and spin–orbit shift and the glass's ε∞, which are VASP's.", "check_against_measurements": {"summary": "This method failed its check, against internal photoemission from one group on 12 channels and photoemission from seven groups on silicon. Between channels, a change in the insulator's conduction edge over the channel's valence edge was 0.68 eV off (root mean square), where 0.5 was allowed and predicting no change gives 0.70. A change of insulator was 0.69 eV off for electrons, against 0.64, and 0.87 for holes, against 0.92. Without silica, both were about twice as far off as predicting no change. Against internal photoemission, the conduction edges of insulators other than silica lay 0.5 eV too low on silicon, on average, and 0.5 eV too high on germanium. Barriers for holes were 0.7 eV too high on average, and Al₂O₃'s and HfO₂'s on silicon 0.9 to 2.3 eV too high. Nine of the alloy channels weren't compared, SiGe among them. The channel's gap, which the barrier for electrons subtracts, is unchecked, as are the density, the permittivity and the bonds.", "properties": {}}, "caveats": ["The potential feels no long-range field, and it sets where the ions near the interface end up, and so the interface's dipole. Melting eight pairs again in r²SCAN moved their mean barriers by up to 0.7 eV, and the standard errors leave that out.", "A stack has a gap if r²SCAN gives it over 0.3 eV at its one k-point. The others are averaged in, and the mean is unsound if they are the majority.", "By our own rule, a cell is partly crystallised if its cations' strongest Bragg peak is over half a perfect crystal's. Glassy ones have 0.15 to 0.4 of it, and some lie between.", "The hybrid's gaps of these glasses can miss those of real films by about 2 eV either way. Silica's is 9.9 eV against a measured 8.9 (Afanas'ev and Stesmans, 2000)."], "against_photoemission": "This very pair wasn't compared. In the check's Al₂O₃ on GaP, the insulator's conduction edge over the channel's valence edge is 0.21 eV below one group's measured value, and the barrier for holes is 1.27 eV above what follows from that group's gap of the insulator. This design may miss by another amount.", "this_stack": {"electron_barrier_ev": 1.784, "hole_barrier_ev": 2.964, "r2scan_gap_at_one_k_point_ev": 2.022}, "mean_of_all_stacks": {"electron_barrier_ev": 1.882, "hole_barrier_ev": 2.866, "percent_with_a_gap": 100.0}, "partly_crystallised": false, "strongest_bragg_peak_of_the_cations": 0.157, "mean_atom_of_the_channel_faces": {"bonds_to_insulator_anions": 2.0, "bonds_to_insulator_cations": 0.312, "bonds_along_the_face": 0.0, "share_with_under_four_bonds": 0.062}, "largest_force_left_ev_angstrom": 0.211, "quench_ps": 13.8, "structure_from_learned_potential": {"lattice_angstrom": [[10.9, 0.0, 0.0], [0.0, 10.9, 0.0], [0.0, 0.0, 32.342]], "sites_fractional": [["Ga", 0.9732, 0.0069, 0.4354], ["Ga", 0.2822, 0.2641, 0.4251], ["Ga", 0.9935, 0.4744, 0.4213], ["Ga", 0.2594, 0.7694, 0.4142], ["Ga", 0.495, 0.9982, 0.4261], ["Ga", 0.7603, 0.2766, 0.4195], ["Ga", 0.4955, 0.4804, 0.4262], ["Ga", 0.7816, 0.7606, 0.4132], ["P", 0.1329, 0.3647, 0.3811], ["P", 0.3861, 0.1292, 0.3814], ["P", 0.1175, 0.8871, 0.3802], ["P", 0.385, 0.6258, 0.3811], ["P", 0.6274, 0.3881, 0.3776], ["P", 0.8781, 0.1303, 0.3833], ["P", 0.6296, 0.8807, 0.3817], ["P", 0.889, 0.6157, 0.3774], ["Ga", 0.0024, 0.2478, 0.338], ["Ga", 0.2506, 0.0005, 0.3387], ["Ga", 0.009, 0.7551, 0.337], ["Ga", 0.2532, 0.5017, 0.3387], ["Ga", 0.5051, 0.2547, 0.3373], ["Ga", 0.7539, 0.0062, 0.3387], ["Ga", 0.5032, 0.7529, 0.3378], ["Ga", 0.7528, 0.505, 0.3355], ["P", 0.125, 0.125, 0.2949], ["P", 0.375, 0.375, 0.2949], ["P", 0.125, 0.625, 0.2949], ["P", 0.375, 0.875, 0.2949], ["P", 0.625, 0.125, 0.2949], ["P", 0.875, 0.375, 0.2949], ["P", 0.625, 0.625, 0.2949], ["P", 0.875, 0.875, 0.2949], ["Ga", 0.0, 0.0, 0.2528], ["Ga", 0.25, 0.25, 0.2528], ["Ga", 0.0, 0.5, 0.2528], ["Ga", 0.25, 0.75, 0.2528], ["Ga", 0.5, 0.0, 0.2528], ["Ga", 0.75, 0.25, 0.2528], ["Ga", 0.5, 0.5, 0.2528], ["Ga", 0.75, 0.75, 0.2528], ["P", 0.125, 0.375, 0.2106], ["P", 0.375, 0.125, 0.2106], ["P", 0.125, 0.875, 0.2106], ["P", 0.375, 0.625, 0.2106], ["P", 0.625, 0.375, 0.2106], ["P", 0.875, 0.125, 0.2106], ["P", 0.625, 0.875, 0.2106], ["P", 0.875, 0.625, 0.2106], ["Ga", 0.0, 0.25, 0.1685], ["Ga", 0.25, 0.0, 0.1685], ["Ga", 0.0, 0.75, 0.1685], ["Ga", 0.25, 0.5, 0.1685], ["Ga", 0.5, 0.25, 0.1685], ["Ga", 0.75, 0.0, 0.1685], ["Ga", 0.5, 0.75, 0.1685], ["Ga", 0.75, 0.5, 0.1685], ["P", 0.125, 0.125, 0.1264], ["P", 0.375, 0.375, 0.1264], ["P", 0.125, 0.625, 0.1264], ["P", 0.375, 0.875, 0.1264], ["P", 0.625, 0.125, 0.1264], ["P", 0.875, 0.375, 0.1264], ["P", 0.625, 0.625, 0.1264], ["P", 0.875, 0.875, 0.1264], ["Ga", 0.9989, 0.9963, 0.0806], ["Ga", 0.254, 0.2474, 0.0871], ["Ga", 0.9999, 0.498, 0.0853], ["Ga", 0.2521, 0.7516, 0.0854], ["Ga", 0.5012, 0.9984, 0.0832], ["Ga", 0.7535, 0.2473, 0.0834], ["Ga", 0.5043, 0.497, 0.0853], ["Ga", 0.7543, 0.7527, 0.0822], ["P", 0.1322, 0.3717, 0.047], ["P", 0.3786, 0.1341, 0.0428], ["P", 0.1425, 0.8758, 0.0403], ["P", 0.3788, 0.6244, 0.0454], ["P", 0.6302, 0.3773, 0.0424], ["P", 0.867, 0.1253, 0.0368], ["P", 0.6284, 0.8836, 0.0379], ["P", 0.8838, 0.6221, 0.041], ["Ga", 0.0317, 0.2299, 0.005], ["Ga", 0.253, 0.0276, 0.9981], ["Ga", 0.0415, 0.7203, 0.0031], ["Ga", 0.26, 0.4923, 0.0058], ["Ga", 0.497, 0.2652, 0.0005], ["Ga", 0.705, 0.0438, 0.9899], ["Ga", 0.5175, 0.7292, 0.0046], ["Ga", 0.747, 0.5061, 0.9993], ["Al", 0.4062, 0.4313, 0.7644], ["O", 0.1217, 0.4453, 0.66], ["O", 0.3589, 0.4019, 0.4455], ["Al", 0.589, 0.1928, 0.5001], ["O", 0.3335, 0.7096, 0.8313], ["O", 0.9644, 0.8596, 0.6096], ["O", 0.2364, 0.3787, 0.5485], ["Al", 0.7159, 0.2653, 0.5846], ["Ca", 0.0393, 0.352, 0.5865], ["O", 0.0365, 0.3338, 0.9595], ["O", 0.2735, 0.9127, 0.5238], ["Al", 0.2372, 0.0849, 0.6542], ["O", 0.2706, 0.5241, 0.8981], ["Ca", 0.5771, 0.0014, 0.63], ["O", 0.7167, 0.8953, 0.5281], ["Al", 0.8422, 0.8276, 0.9328], ["O", 0.5607, 0.5841, 0.8827], ["Ca", 0.6722, 0.7231, 0.8409], ["Al", 0.1106, 0.1909, 0.7287], ["O", 0.4843, 0.2992, 0.5256], ["Al", 0.385, 0.8572, 0.9207], ["Al", 0.8466, 0.605, 0.7778], ["O", 0.9729, 0.6567, 0.7524], ["Al", 0.1822, 0.9304, 0.7361], ["Al", 0.5452, 0.4649, 0.5359], ["Ca", 0.5825, 0.6923, 0.6141], ["O", 0.3711, 0.0732, 0.6266], ["Ca", 0.4183, 0.1333, 0.9007], ["O", 0.5849, 0.1514, 0.969], ["O", 0.8343, 0.815, 0.6896], ["O", 0.2774, 0.1968, 0.4788], ["O", 0.0228, 0.1075, 0.8935], ["O", 0.0285, 0.9002, 0.723], ["Al", 0.8665, 0.1279, 0.524], ["O", 0.9655, 0.2532, 0.5214], ["O", 0.2176, 0.2177, 0.688], ["Ca", 0.5761, 0.3792, 0.6761], ["O", 0.7317, 0.7282, 0.9154], ["Al", 0.2175, 0.0557, 0.501], ["O", 0.3697, 0.3902, 0.974], ["O", 0.1976, 0.0795, 0.7577], ["Al", 0.963, 0.6904, 0.8686], ["Al", 0.7802, 0.0661, 0.7902], ["O", 0.4152, 0.1002, 0.8228], ["O", 0.6162, 0.6029, 0.9813], ["O", 0.532, 0.0427, 0.4841], ["O", 0.8624, 0.2763, 0.6088], ["Al", 0.6136, 0.6731, 0.4962], ["Al", 0.6793, 0.3612, 0.7798], ["O", 0.9267, 0.8056, 0.5311], ["Ca", 0.1144, 0.7787, 0.5638], ["Ca", 0.6415, 0.8063, 0.7284], ["Al", 0.9523, 0.4465, 0.9308], ["O", 0.4989, 0.7875, 0.5036], ["Al", 0.0832, 0.2455, 0.9142], ["O", 0.1023, 0.0189, 0.4692], ["O", 0.1545, 0.2061, 0.8251], ["O", 0.2704, 0.1204, 0.5502], ["Al", 0.8885, 0.988, 0.709], ["O", 0.4247, 0.6392, 0.748], ["O", 0.5095, 0.8571, 0.7913], ["Al", 0.2576, 0.3718, 0.6724], ["Al", 0.1537, 0.3476, 0.7962], ["O", 0.8654, 0.6124, 0.8345], ["Ca", 0.8188, 0.0432, 0.8808], ["O", 0.9813, 0.3496, 0.8875], ["Al", 0.862, 0.7552, 0.6374], ["O", 0.1546, 0.485, 0.8185], ["Al", 0.2898, 0.1537, 0.7972], ["Al", 0.3337, 0.3845, 0.9194], ["Al", 0.3374, 0.9909, 0.5784], ["O", 0.2783, 0.679, 0.6705], ["O", 0.8554, 0.03, 0.4816], ["O", 0.8027, 0.6165, 0.6157], ["O", 0.8663, 0.3818, 0.4488], ["O", 0.252, 0.9467, 0.6873], ["O", 0.1181, 0.1089, 0.9767], ["O", 0.3275, 0.9884, 0.9478], ["O", 0.9153, 0.8429, 0.8831], ["O", 0.9022, 0.4787, 0.5436], ["O", 0.9192, 0.0639, 0.8183], ["Al", 0.9721, 0.7489, 0.7109], ["O", 0.0074, 0.5928, 0.9124], ["Al", 0.6002, 0.6528, 0.9292], ["O", 0.8081, 0.4575, 0.9508], ["O", 0.3665, 0.8935, 0.4403], ["O", 0.5391, 0.5759, 0.6692], ["O", 0.7665, 0.9825, 0.7446], ["O", 0.7102, 0.1816, 0.5374], ["O", 0.5514, 0.3767, 0.7495], ["Al", 0.3471, 0.8189, 0.4881], ["O", 0.6729, 0.0194, 0.8293], ["O", 0.2498, 0.7063, 0.4698], ["O", 0.656, 0.6156, 0.5442], ["Al", 0.5151, 0.9751, 0.8289], ["O", 0.5478, 0.5308, 0.4803], ["O", 0.2421, 0.2564, 0.9103], ["O", 0.889, 0.0415, 0.5697], ["O", 0.1654, 0.9574, 0.846], ["O", 0.0142, 0.6875, 0.6627], ["O", 0.2705, 0.8606, 0.6046], ["O", 0.9759, 0.8096, 0.9615], ["O", 0.4849, 0.7601, 0.9482], ["Ca", 0.8665, 0.4054, 0.8387], ["O", 0.9594, 0.1397, 0.7229], ["Al", 0.3287, 0.8343, 0.6546], ["O", 0.3457, 0.449, 0.7112], ["O", 0.0476, 0.3204, 0.7558], ["Al", 0.3244, 0.2581, 0.5285], ["Al", 0.1687, 0.6378, 0.92], ["Al", 0.9414, 0.3973, 0.4986], ["Al", 0.3031, 0.4794, 0.587], ["Al", 0.2761, 0.5581, 0.8422], ["O", 0.4669, 0.3412, 0.8936], ["O", 0.7892, 0.3076, 0.6964], ["Al", 0.5647, 0.9283, 0.5223], ["O", 0.7327, 0.8451, 0.6112], ["O", 0.2997, 0.3034, 0.7747], ["O", 0.4879, 0.834, 0.6628], ["O", 0.2441, 0.8321, 0.7737], ["O", 0.0598, 0.4834, 0.474], ["Al", 0.8043, 0.2107, 0.6546], ["O", 0.1153, 0.7005, 0.854], ["Al", 0.0627, 0.0793, 0.8407], ["O", 0.2439, 0.7796, 0.9171], ["O", 0.6389, 0.2493, 0.4551], ["O", 0.4107, 0.4786, 0.8195], ["Ca", 0.1069, 0.9385, 0.923], ["Al", 0.4034, 0.5993, 0.6956], ["O", 0.9068, 0.8482, 0.4386], ["O", 0.4211, 0.5427, 0.5579], ["O", 0.652, 0.2046, 0.6315], ["O", 0.102, 0.0952, 0.6262], ["Al", 0.8364, 0.859, 0.4893], ["O", 0.7723, 0.2255, 0.7779], ["O", 0.4696, 0.9253, 0.8794], ["Al", 0.9668, 0.0221, 0.6172], ["O", 0.6623, 0.4121, 0.5728], ["Al", 0.1419, 0.6005, 0.648], ["O", 0.6589, 0.3908, 0.8322], ["Al", 0.3901, 0.7543, 0.7823], ["Al", 0.8831, 0.2914, 0.7407], ["Al", 0.7782, 0.5375, 0.57], ["O", 0.8581, 0.0558, 0.658], ["Al", 0.2014, 0.8118, 0.8294], ["O", 0.7772, 0.9722, 0.9447], ["Al", 0.5289, 0.4444, 0.8579], ["O", 0.4952, 0.9668, 0.5676], ["Ca", 0.2525, 0.5156, 0.4914], ["O", 0.7321, 0.7332, 0.4676], ["O", 0.8237, 0.4412, 0.7683], ["Al", 0.832, 0.8822, 0.5686], ["O", 0.7094, 0.6819, 0.775], ["O", 0.1585, 0.6054, 0.976], ["O", 0.3524, 0.3928, 0.6296], ["O", 0.1792, 0.5877, 0.5943]]}, "structure_after_r2scan": {"lattice_angstrom": [[10.9, 0.0, 0.0], [0.0, 10.9, 0.0], [0.0, 0.0, 32.342]], "sites_fractional": [["Ga", 0.9614, 0.0041, 0.4349], ["Ga", 0.2744, 0.2613, 0.4247], ["Ga", 0.987, 0.4713, 0.4216], ["Ga", 0.2537, 0.7667, 0.413], ["Ga", 0.4881, 0.9953, 0.4253], ["Ga", 0.751, 0.2762, 0.4195], ["Ga", 0.4874, 0.4781, 0.4261], ["Ga", 0.7727, 0.757, 0.4117], ["P", 0.1272, 0.3634, 0.3808], ["P", 0.3817, 0.1283, 0.3808], ["P", 0.113, 0.8875, 0.3799], ["P", 0.3811, 0.6243, 0.3805], ["P", 0.6224, 0.3891, 0.3771], ["P", 0.8707, 0.1301, 0.3832], ["P", 0.6242, 0.8802, 0.3805], ["P", 0.8862, 0.6144, 0.3772], ["Ga", 0.9986, 0.2456, 0.3381], ["Ga", 0.2486, 0.9989, 0.3386], ["Ga", 0.007, 0.754, 0.337], ["Ga", 0.2504, 0.4992, 0.3387], ["Ga", 0.503, 0.253, 0.3373], ["Ga", 0.7513, 0.0044, 0.3384], ["Ga", 0.5005, 0.7509, 0.3375], ["Ga", 0.7515, 0.5035, 0.3353], ["P", 0.125, 0.125, 0.2949], ["P", 0.375, 0.375, 0.2949], ["P", 0.125, 0.625, 0.2949], ["P", 0.375, 0.875, 0.2949], ["P", 0.625, 0.125, 0.2949], ["P", 0.875, 0.375, 0.2949], ["P", 0.625, 0.625, 0.2949], ["P", 0.875, 0.875, 0.2949], ["Ga", 0.0, 0.0, 0.2528], ["Ga", 0.25, 0.25, 0.2528], ["Ga", 0.0, 0.5, 0.2528], ["Ga", 0.25, 0.75, 0.2528], ["Ga", 0.5, 0.0, 0.2528], ["Ga", 0.75, 0.25, 0.2528], ["Ga", 0.5, 0.5, 0.2528], ["Ga", 0.75, 0.75, 0.2528], ["P", 0.125, 0.375, 0.2106], ["P", 0.375, 0.125, 0.2106], ["P", 0.125, 0.875, 0.2106], ["P", 0.375, 0.625, 0.2106], ["P", 0.625, 0.375, 0.2106], ["P", 0.875, 0.125, 0.2106], ["P", 0.625, 0.875, 0.2106], ["P", 0.875, 0.625, 0.2106], ["Ga", 0.0, 0.25, 0.1685], ["Ga", 0.25, 0.0, 0.1685], ["Ga", 0.0, 0.75, 0.1685], ["Ga", 0.25, 0.5, 0.1685], ["Ga", 0.5, 0.25, 0.1685], ["Ga", 0.75, 0.0, 0.1685], ["Ga", 0.5, 0.75, 0.1685], ["Ga", 0.75, 0.5, 0.1685], ["P", 0.125, 0.125, 0.1264], ["P", 0.375, 0.375, 0.1264], ["P", 0.125, 0.625, 0.1264], ["P", 0.375, 0.875, 0.1264], ["P", 0.625, 0.125, 0.1264], ["P", 0.875, 0.375, 0.1264], ["P", 0.625, 0.625, 0.1264], ["P", 0.875, 0.875, 0.1264], ["Ga", 0.9974, 0.9982, 0.0815], ["Ga", 0.2505, 0.2505, 0.0863], ["Ga", 0.9972, 0.4983, 0.0852], ["Ga", 0.2493, 0.7527, 0.0855], ["Ga", 0.5, 0.9975, 0.0834], ["Ga", 0.7528, 0.2482, 0.0835], ["Ga", 0.5004, 0.5001, 0.085], ["Ga", 0.75, 0.7528, 0.0824], ["P", 0.1238, 0.3706, 0.0457], ["P", 0.3711, 0.1281, 0.0422], ["P", 0.134, 0.8737, 0.0404], ["P", 0.37, 0.6232, 0.0446], ["P", 0.6276, 0.3792, 0.0416], ["P", 0.8658, 0.1232, 0.0377], ["P", 0.6224, 0.8786, 0.0372], ["P", 0.8739, 0.6183, 0.0407], ["Ga", 0.0233, 0.2301, 0.0029], ["Ga", 0.239, 0.0239, 0.9977], ["Ga", 0.0252, 0.7228, 0.0037], ["Ga", 0.2457, 0.4955, 0.0048], ["Ga", 0.5112, 0.2419, 0.0046], ["Ga", 0.7134, 0.0314, 0.9917], ["Ga", 0.5026, 0.7306, 0.0025], ["Ga", 0.7331, 0.5121, 0.9965], ["Al", 0.3726, 0.4044, 0.7642], ["O", 0.0996, 0.4379, 0.6568], ["O", 0.3485, 0.4012, 0.4438], ["Al", 0.577, 0.1906, 0.4991], ["O", 0.3117, 0.7092, 0.8283], ["O", 0.9448, 0.849, 0.6086], ["O", 0.2257, 0.3759, 0.5483], ["Al", 0.7003, 0.2566, 0.5843], ["Ca", 0.0254, 0.3373, 0.5871], ["O", 0.0072, 0.3303, 0.9564], ["O", 0.2627, 0.9133, 0.5217], ["Al", 0.2159, 0.0786, 0.6534], ["O", 0.2423, 0.5295, 0.8943], ["Ca", 0.5612, 0.9914, 0.6291], ["O", 0.7026, 0.8895, 0.5263], ["Al", 0.824, 0.8202, 0.9295], ["O", 0.5494, 0.5662, 0.881], ["Ca", 0.6452, 0.7368, 0.8355], ["Al", 0.0761, 0.1818, 0.7251], ["O", 0.4717, 0.2961, 0.5247], ["Al", 0.3574, 0.8569, 0.9193], ["Al", 0.8174, 0.582, 0.78], ["O", 0.9378, 0.6378, 0.7519], ["Al", 0.1527, 0.9202, 0.7328], ["Al", 0.5338, 0.4611, 0.5357], ["Ca", 0.5638, 0.6778, 0.6125], ["O", 0.351, 0.0686, 0.6263], ["Ca", 0.3552, 0.1315, 0.892], ["O", 0.6022, 0.1451, 0.9716], ["O", 0.8067, 0.7987, 0.688], ["O", 0.2686, 0.1941, 0.4784], ["O", 0.9849, 0.1077, 0.8916], ["O", 0.9999, 0.8834, 0.7214], ["Al", 0.853, 0.1209, 0.5234], ["O", 0.9542, 0.2444, 0.5207], ["O", 0.1917, 0.2125, 0.6869], ["Ca", 0.5631, 0.3701, 0.677], ["O", 0.7022, 0.7346, 0.9105], ["Al", 0.2041, 0.0554, 0.5004], ["O", 0.3343, 0.4025, 0.9686], ["O", 0.1618, 0.0695, 0.7539], ["Al", 0.9473, 0.6867, 0.8643], ["Al", 0.7473, 0.0489, 0.7883], ["O", 0.3777, 0.0916, 0.8191], ["O", 0.6027, 0.6084, 0.9784], ["O", 0.5232, 0.0401, 0.4826], ["O", 0.8467, 0.2621, 0.6087], ["Al", 0.6017, 0.6712, 0.4958], ["Al", 0.649, 0.3412, 0.7816], ["O", 0.912, 0.7988, 0.5292], ["Ca", 0.0976, 0.7737, 0.5616], ["Ca", 0.6102, 0.778, 0.7254], ["Al", 0.9378, 0.4536, 0.9297], ["O", 0.4862, 0.7847, 0.5041], ["Al", 0.0381, 0.2531, 0.9065], ["O", 0.0903, 0.0191, 0.4682], ["O", 0.1135, 0.1941, 0.8225], ["O", 0.2526, 0.1192, 0.55], ["Al", 0.8584, 0.9709, 0.7081], ["O", 0.4131, 0.6746, 0.7385], ["O", 0.4899, 0.8527, 0.7921], ["Al", 0.2335, 0.3679, 0.6731], ["Al", 0.1111, 0.3376, 0.7947], ["O", 0.8333, 0.6109, 0.8361], ["Ca", 0.7811, 0.0488, 0.8804], ["O", 0.933, 0.3597, 0.8846], ["Al", 0.8412, 0.744, 0.6361], ["O", 0.122, 0.4742, 0.8162], ["Al", 0.2479, 0.1396, 0.7944], ["Al", 0.2944, 0.3863, 0.9165], ["Al", 0.3217, 0.9897, 0.5775], ["O", 0.2567, 0.671, 0.6669], ["O", 0.8416, 0.0257, 0.4801], ["O", 0.7856, 0.6042, 0.6152], ["O", 0.8596, 0.379, 0.4483], ["O", 0.2282, 0.9372, 0.685], ["O", 0.1023, 0.102, 0.9773], ["O", 0.3053, 0.9886, 0.9463], ["O", 0.9045, 0.8361, 0.8819], ["O", 0.8923, 0.4699, 0.5434], ["O", 0.8838, 0.0433, 0.8173], ["Al", 0.9419, 0.7308, 0.7107], ["O", 0.9941, 0.5963, 0.91], ["Al", 0.5753, 0.6533, 0.9261], ["O", 0.7869, 0.4727, 0.9448], ["O", 0.3615, 0.8882, 0.4386], ["O", 0.5183, 0.5641, 0.6683], ["O", 0.7362, 0.9612, 0.7436], ["O", 0.6971, 0.1751, 0.5366], ["O", 0.5204, 0.3576, 0.7499], ["Al", 0.3364, 0.8174, 0.487], ["O", 0.6415, 0.0122, 0.8292], ["O", 0.2414, 0.7031, 0.4683], ["O", 0.6465, 0.6085, 0.5427], ["Al", 0.484, 0.9729, 0.8278], ["O", 0.5332, 0.529, 0.4804], ["O", 0.1964, 0.2636, 0.9051], ["O", 0.8734, 0.031, 0.5683], ["O", 0.1403, 0.9577, 0.8458], ["O", 0.9917, 0.6769, 0.6621], ["O", 0.2509, 0.8585, 0.6017], ["O", 0.9518, 0.8024, 0.9616], ["O", 0.4566, 0.7547, 0.9458], ["Ca", 0.7509, 0.4517, 0.8713], ["O", 0.9265, 0.1246, 0.7214], ["Al", 0.3072, 0.8264, 0.6516], ["O", 0.3155, 0.4515, 0.7135], ["O", 0.0144, 0.3102, 0.7521], ["Al", 0.3124, 0.2549, 0.5286], ["Al", 0.151, 0.6389, 0.922], ["Al", 0.9345, 0.3901, 0.4986], ["Al", 0.2889, 0.4755, 0.5875], ["Al", 0.2301, 0.5661, 0.8381], ["O", 0.4227, 0.3342, 0.8896], ["O", 0.7668, 0.3002, 0.6952], ["Al", 0.5515, 0.9269, 0.5218], ["O", 0.7137, 0.8324, 0.6083], ["O", 0.2606, 0.2894, 0.7734], ["O", 0.4667, 0.8243, 0.6572], ["O", 0.2209, 0.8344, 0.7723], ["O", 0.0538, 0.4761, 0.4743], ["Al", 0.7853, 0.1994, 0.6547], ["O", 0.0934, 0.6929, 0.8437], ["Al", 0.0247, 0.0677, 0.8395], ["O", 0.2137, 0.7831, 0.914], ["O", 0.6273, 0.2521, 0.4548], ["O", 0.3729, 0.4796, 0.8147], ["Ca", 0.0746, 0.9425, 0.9245], ["Al", 0.3818, 0.5951, 0.6936], ["O", 0.897, 0.8447, 0.4373], ["O", 0.4127, 0.5374, 0.5603], ["O", 0.6335, 0.1972, 0.6306], ["O", 0.0784, 0.0875, 0.6264], ["Al", 0.8229, 0.8552, 0.4876], ["O", 0.7335, 0.2038, 0.774], ["O", 0.4355, 0.9253, 0.8776], ["Al", 0.9448, 0.0115, 0.6169], ["O", 0.6514, 0.4042, 0.5714], ["Al", 0.1196, 0.5939, 0.6457], ["O", 0.6089, 0.3674, 0.8325], ["Al", 0.3676, 0.7577, 0.7797], ["Al", 0.8497, 0.2809, 0.7418], ["Al", 0.7667, 0.5284, 0.569], ["O", 0.8309, 0.0404, 0.6566], ["Al", 0.1813, 0.8147, 0.8273], ["O", 0.7704, 0.9671, 0.9432], ["Al", 0.4809, 0.4391, 0.8541], ["O", 0.4799, 0.9723, 0.5659], ["Ca", 0.2452, 0.5132, 0.4914], ["O", 0.7171, 0.731, 0.4655], ["O", 0.7888, 0.4221, 0.7708], ["Al", 0.8157, 0.8719, 0.567], ["O", 0.6802, 0.6617, 0.7748], ["O", 0.1395, 0.6081, 0.9765], ["O", 0.332, 0.3899, 0.6312], ["O", 0.1638, 0.5842, 0.5925]]}, "definitions": "The barrier for holes is the channel's valence edge less the insulator's, and that for electrons is the insulator's conduction edge less the channel's. By our own rule, the glass's valence edge passes over one filled level for every 20 anions, which in oxides usually puts it 0.2 to 0.7 eV under the highest, and with nitrogen can put it further. Its conduction edge passes over up to as many empty levels that are spread over fewer than ten atoms.", "run_times": ["r²SCAN and HSE06 on the channel's crystal in our DFT code (8 atoms): 15 s on 16 vCPUs (AMD EPYC).", "melt, quench and vibrations of the glass with PET-MAD, 6 runs (120 atoms): 2,624 to 3,227 s each on 4 vCPUs (AMD EPYC).", "r²SCAN relaxation of the glass in our DFT code, 6 runs (120 atoms): 98 to 275 s each on 16 vCPUs (AMD EPYC).", "levels of the glass in our DFT code, once with HSE06 and twice with dielectric-dependent PBE0, 6 runs (120 atoms): 168 to 495 s each on 16 vCPUs (AMD EPYC, Intel Xeon).", "melt and quench of the insulator on the channel with PET-MAD, 10 runs (244 atoms): 553 to 1,349 s each on 16 vCPUs (AMD EPYC, Intel Xeon).", "r²SCAN relaxation of the stack in our DFT code, 10 runs (244 atoms): 131 to 268 s each on 16 vCPUs (AMD EPYC, Intel Xeon)."]}